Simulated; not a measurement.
{"formula": "Cu3Ni4NbO12", "space_group": "Cm", "property": "magnetic moments under pressure", "method": {"name": "r²SCAN+U (U = 2.4 eV on Ni), from cells of slightly less and more volume with the shape and atoms relaxed, at 0 K", "program": "dft", "known_error": "In our tests of r²SCAN on three strongly magnetic metals, the net moment's fall with pressure was within 12% of the measured one in two of them, but three times too small in YFe₂, and in 29 crystals whose d ln m/d ln V was 1 or more, another meta-GGA found no magnetic order in half, and typically differed by a factor of two in the rest."}, "notes": ["The remaining notes are on the crystal's structure and ground state.", "r²SCAN binds monovalent Cu in oxides too weakly against divalent Cu and the metal, by about 0.1 eV for each Cu atom in our test against measurement. So it makes Cu₂O unstable against CuO and Cu, though the real one is stable.", "r²SCAN+U can choose the wrong magnetic order, or give one to a crystal that really has none."], "caution": "Some of these results are doubtful; see the notes after them.", "structure": {"cell": {"a": 10.15, "b": 7.044, "c": 7.239, "beta": 133.8}, "sites": [["Cu", "2a", 0, 0, 0], ["Cu", "2a", 0.0122, 0, 0.5149], ["Cu", "2a", 0.5021, 0, 0.5104], ["Ni", "4b", 0.2486, 0.2605, 0.4953], ["Ni", "4b", 0.2577, 0.2526, 0.0174], ["Nb", "2a", 0.4519, 0, 0.9213], ["O", "2a", 0.3274, 0, 0.5351], ["O", "2a", 0.3527, 0, 0.1445], ["O", "2a", 0.6488, 0, 0.8783], ["O", "2a", 0.6907, 0, 0.5314], ["O", "4b", 0.0015, 0.2088, 0.8398], ["O", "4b", 0.0045, 0.2115, 0.1621], ["O", "4b", 0.2136, 0.1638, 0.7145], ["O", "4b", 0.3322, 0.3246, 0.3354]], "relaxed_in": "r²SCAN+U (U = 2.4 eV on Ni)", "starting_structure": "a calculated one from the Open Quantum Materials Database"}, "values": {"log_moment_slope_with_log_volume": 0.51, "hydrostatic_bulk_modulus_GPa": 189}, "ground_state": {"method": "r²SCAN+U", "program": "dft", "energy_above_hull_meV_per_atom": 153, "magnetic_order": "ferromagnetic"}, "notes_on_the_results": {"notes": ["With 2% less and more volume (steps of 0.02 in ln V), and the shape and atoms relaxed, in the same magnetic order, the pressure changes by +3.97 and −3.58 GPa, which is a bulk modulus of 189 GPa. Each 1% of volume changes a by 0.30%, b by 0.24% and c by 0.34%, and the angles too.", "The integral of the spin density's size, which is 0.33 μB per atom, changes by −0.97% when squeezed and by +1.09% when stretched, so d ln m/d ln V is 0.51. The net moment doesn't change.", "Its elastic constants didn't settle whether the structure is mechanically stable, and these results are for it with its symmetry kept.", "The remaining notes are on the crystal's structure and ground state.", "The crystal's relaxation moved far from the starting structure.", "The crystal's relaxation began in space group Im-3 with 20 atoms in the primitive cell, and didn't keep that symmetry.", "The crystal comes out as a metal with its U, which suits insulators: a U favours moments, and an order of charges or orbitals that would open a gap can be missed."]}, "run_times": {"this_property": ["r²SCAN+U relaxation in a fixed cell, 9 runs (20 atoms, 500 k-points, spin-polarised): from 2.3 min (3 steps) to 7.2 min (5 steps) on 16 vCPUs (Intel Xeon), summing to 43 min."]}}